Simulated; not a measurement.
{"formula": "Cs3PdS2", "space_group": "R-3c", "property": "effective masses", "method": {"name": "r²SCAN+rVV10 without spin–orbit coupling or phonons, as the bare bands' conductivity masses, averaged over each edge's carriers at 300 K", "program": "The DFT code and BoltzTraP2 26.3.1"}, "notes": ["A carrier's mass is the harmonic mean over directions.", "The distance to the next band is the least at one k-point, among the states within 0.1 eV of the edge.", "The masses are averaged over magnetic domains.", "A density-of-states mass is that of one band with both spins which would hold as many carriers.", "The moments are held in their order, which a real crystal may have lost at 300 K. Another order, even of nearly the same energy, can halve or double a heavy mass.", "Coordinates of k are in the reciprocal axes of the conventional cell.", "The remaining notes are on the crystal's structure and ground state.", "r²SCAN+rVV10 can choose the wrong magnetic order, or give one to a crystal that really has none."], "caution": "Some of these results are doubtful; see the notes after them.", "values": {"electron_mass_mₑ": 8.0, "electron_masses_by_direction_mₑ": {"in the ab plane": 9.3, "along c": 6.2}, "electron_density_of_states_mass_mₑ": 5.1, "effective_density_of_conduction_states_at_300_K_per_cm3": 2.9e+20, "conduction_bottom_at": "near k = (0, 0.63, 0.34)", "distance_to_the_next_conduction_band_of_its_spin_eV": 0.0, "distance_to_the_conduction_bottom_of_the_other_spin_eV": 2.18, "hole_mass_mₑ": 9.6, "hole_masses_by_direction_mₑ": {"in the ab plane": 8.5, "along c": 13}, "hole_density_of_states_mass_mₑ": 6.1, "effective_density_of_valence_states_at_300_K_per_cm3": 3.8e+20, "valence_top_at": "near k = (0.38, 0.38, 0)", "distance_to_the_next_valence_band_of_its_spin_eV": 0.0, "distance_to_the_valence_top_of_the_other_spin_eV": 0.21}, "structure": {"cell": {"a": 9.392, "c": 18.284}, "sites": [["Cs", "18e", 0.2834, 0, 0.25], ["Pd", "6b", 0, 0, 0], ["S", "12c", 0, 0, 0.1237]], "relaxed_in": "r²SCAN+rVV10", "starting_structure": "a calculated one from the Alexandria database"}, "ground_state": {"method": "r²SCAN+rVV10", "program": "dft", "energy_above_hull_meV_per_atom": 135, "magnetic_order": "ferromagnetic", "kind_of_order_is_decided_in_this_method": false}, "notes_on_the_results": {"notes": ["HSE06 puts the valence top at zone-boundary point k = (0, 0.5, 1), so the holes' masses may differ from these.", "The gap of these bands, 0.11 eV, is well under HSE06's, 1.18, but HSE06 can overstate the gaps of such compounds, so either may be the nearer.", "The real crystal may be a metal, without these band edges.", "The remaining notes are on the crystal's structure and ground state.", "A distortion to a lower symmetry strains the crystal by up to 1.0% and shifts atoms by up to 0.04 Å, which is averaged out in the structure that is given.", "Calculated moments can open a gap as narrow as this crystal's in one that is really a metal, as r²SCAN's do in TaSe₂, though a real gap may also be wider."], "on_the_method": {"known_error": "We have no test on magnets or on bands as narrow as its electrons' and holes', whose masses depend strongly on the functional, and whose real carriers often hop as small polarons."}}, "run_times": {"this_property": ["r²SCAN+rVV10 single point with band energies, 6 runs (12 atoms, 80 k-points, spin-polarised): from 14 s (bands at 39 k-points) to 90 s (bands at 320 k-points) on 16 vCPUs, summing to 4.2 min.", "BoltzTraP2, band interpolation and Boltzmann transport (12 atoms, 6 bands, 303 irreducible k-points): 5 s on 4 vCPUs (AMD EPYC).", "Together these used 68 vCPU-minutes."]}}